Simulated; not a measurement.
{"formula": "Pd8Se", "space_group": "I4/mmm", "property": "Raman spectrum", "method": {"name": "harmonic modes at Γ, from force constants by perturbation theory in r²SCAN", "program": "The DFT code, with our own scripts for the modes and their symmetries", "known_error": "In our tests on 8 metals, half of 23 measured Raman lines were met within 2.1%, but three were 13 to 15% off; none of those crystals had an imaginary mode at Γ."}, "notes": ["The lines' areas aren't calculated.", "The k-points can move a metal's low modes far: in our tests a denser mesh raised one by half in one metal, and made a large imaginary one real in another."], "caution": "Some of these results are doubtful; see the notes after them.", "structure": {"cell": {"a": 8.33, "c": 3.933}, "sites": [["Pd", "8h", 0.3324, 0.3324, 0], ["Pd", "8i", 0.3336, 0, 0], ["Se", "2a", 0, 0, 0]], "relaxed_in": "r²SCAN", "starting_structure": "a calculated one from the Alexandria database"}, "values": {"lines_allowed_by_symmetry": 8, "strongest_line_cm-1": null, "strongest_line_percent_of_area": null, "strongest_line_efficiency_1e-9_per_cm_per_sr": null, "total_efficiency_1e-9_per_cm_per_sr": null, "lines": [{"frequency_cm-1": 104, "symmetry": "B2g", "kinetic_energy_and_motion": "Pd 100%"}, {"frequency_cm-1": 112, "symmetry": "B1g", "kinetic_energy_and_motion": "Pd 100%"}, {"frequency_cm-1": 121, "symmetry": "Eg", "kinetic_energy_and_motion": "Pd 100%"}, {"frequency_cm-1": 164, "symmetry": "A1g", "kinetic_energy_and_motion": "Pd 100%"}, {"frequency_cm-1": 177, "symmetry": "Eg", "kinetic_energy_and_motion": "Pd 100%"}, {"frequency_cm-1": 183, "symmetry": "A1g", "kinetic_energy_and_motion": "Pd 100%"}, {"frequency_cm-1": 183, "symmetry": "B2g", "kinetic_energy_and_motion": "Pd 100%"}, {"frequency_cm-1": 184, "symmetry": "B1g", "kinetic_energy_and_motion": "Pd 100%"}], "optical_modes_by_where_symmetry_allows_them": {"Raman": "2A1g + 2B1g + 2B2g + 2Eg", "infrared": "2A2u + 4Eu", "neither Raman nor infrared": "2A2g + B1u + B2u"}}, "ground_state": {"method": "r²SCAN", "program": "dft", "energy_above_hull_meV_per_atom": 75, "magnetic_order": "none"}, "notes_on_the_results": {"notes": ["In r²SCAN the crystal has no gap, so any laser would be in resonance.", "An imaginary frequency means that in r²SCAN the crystal would distort along that vibration. Moving the atoms along the vibration at 107i cm⁻¹ would lower the space group to I4mm.", "An imaginary mode, A2u at 107i cm⁻¹, isn't Raman-active, and so isn't among the lines.", "Its harmonic spectrum, by frozen waves, has a mode of 106i cm⁻¹ at Γ, so the crystal may distort at 0 K, and all of this is for the undistorted structure."]}, "run_times": {"this_property": ["r²SCAN DFPT Γ-point phonons with their ground state (9 atoms, 648 k-points): 18 min on 16 vCPUs (Intel Xeon)."]}}